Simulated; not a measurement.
{"formula": "CaZnOS", "space_group": "P6_3mc", "property": "relaxed structure and ground state", "method": {"name": "B3LYP", "program": "dft", "in_general": "The crystal is relaxed with density functional theory in a plane-wave PAW code, using B3LYP, a hybrid functional that was fitted to molecules, with a fifth of exact exchange, with spin. DFT starts from a learned potential's guess (PET-MAD or PET-OMat) where that lies near the starting structure, and from the starting structure too where the guess goes far. A few collinear magnetic orders are tried wherever a moment survives, and the relaxation keeps the starting symmetry unless such an order lowers it. All this is at 0 K, for perfectly ordered crystals, without zero-point energy, spin–orbit coupling, a Hubbard U or long-range dispersion forces. Here r²SCAN relaxes each crystal first and searches its magnetic orders. B3LYP then relaxes it again on a coarser k-mesh, and its energy is corrected to the usual mesh by the change that r²SCAN shows between the two. In HSE06, where we tested it, that leaves an error of about 2 meV per atom in an insulator, and up to 20 in a metal. Where both functionals give a crystal no moments and a gap of over 0.15 eV, and r²SCAN shows that the coarser mesh displaces its structure, that is corrected in the same way."}, "values": {"volume_Å3_per_atom": 18.03, "density_g_per_cm3": 3.53, "formation_energy_eV_per_atom": -2.119, "band_gap_eV": 4.16, "least_direct_gap_eV": 4.16, "magnetic_order": "none"}, "structure": {"cell": {"a": 3.791, "c": 11.592}, "sites": [["Ca", "2b", "1/3", "2/3", 0], ["Zn", "2a", 0, 0, 0.2273], ["O", "2a", 0, 0, 0.0618], ["S", "2b", "1/3", "2/3", 0.3106]], "relaxed_in": "B3LYP", "starting_structure": "a calculated one from the Materials Project", "before_relaxation": {"space_group": "P6_3mc", "cell": {"a": 3.779, "c": 11.515}, "sites": [["Ca", "2b", "1/3", "2/3", 0], ["Zn", "2a", 0, 0, 0.2287], ["O", "2a", 0, 0, 0.0609], ["S", "2b", "1/3", "2/3", 0.3107]]}}, "notes_on_the_results": {"notes": ["Relaxed CaZnOS: space group P6_3mc, 8 atoms in the primitive cell, 18.03 Å³ per atom, 3.53 g/cm³", "Neighbours: Ca has 3 O at 2.30 Å and 3 S at 3.10 Å [CaO₃S₃ octahedron, angles 75 to 111°; 1 more S at 3.60 Å]. Zn has 1 O at 1.92 Å and 3 S at 2.39 Å [ZnOS₃ tetrahedron, angles 105 to 114°]. O has 1 Zn at 1.92 Å and 3 Ca at 2.30 Å. S has 3 Zn at 2.39 Å and 3 Ca at 3.10 Å. The shortest Ca–Zn distance is 3.43 Å, Ca–Ca 3.79 Å and Zn–Zn 3.79 Å.", "Formation energy: −2.119 eV per atom, from fcc Ca (space group Fm-3m), hcp Zn (space group P6_3/mmc), O₂ molecules and orthorhombic S₈ (space group Fddd).", "Magnetism: no moments.", "r²SCAN had relaxed the crystal to 17.26 Å³ per atom.", "Band gap (B3LYP): 4.16 eV, direct, at Γ. On this structure r²SCAN's gap is 3.16 eV, and direct."]}, "run_times": {"this_calculation": ["r²SCAN single point, 4 runs (8 atoms): from 4 s (32 k-points) to 12 s (400 k-points) on 4 vCPUs, summing to 33 s.", "r²SCAN relaxation (8 atoms, 72 k-points, 5 steps): 8 s on 4 vCPUs (AMD EPYC).", "B3LYP relaxation (8 atoms, 32 k-points, 6 steps): 17 s on 16 vCPUs (AMD EPYC).", "r²SCAN single point with band energies, 2 runs (8 atoms, 72 k-points): 4 s (bands at 3 k-points) and 10 s (bands at 63 k-points) on 4 vCPUs (AMD EPYC).", "B3LYP single point (8 atoms, 50 k-points): 8 s on 16 vCPUs (AMD EPYC).", "Together these used 10 vCPU-minutes."]}}